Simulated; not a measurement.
{"formula": "C9H5O5Re", "space_group": "P-1", "property": "electric field gradients and quadrupole couplings", "method": {"name": "r²SCAN+rVV10", "program": "dft", "known_error": "In our tests on 74 crystals, 83 quadrupole couplings of various elements lay typically 10% from the measured ones, and within 25% four times in five, though small ones can be far off."}, "notes": ["The gradients are for atoms at rest. Vzz is the tensor's principal value of largest size. A coupling is the size of eQVzz/h, for the isotope's tabulated quadrupole moment Q (Stone, IAEA, INDC(NDS)-0833, 2021). A site's number counts its element's sites in the structure's order. The gradients are calculated with harder PAW data than usual, which can change the gradients at elements other than Re by about a tenth.", "Spin–orbit coupling is left out, which can move the gradients at and beside Re. In our tests it moved some heavy elements' by next to nothing, and Bi's in Bi₂Se₃ by over half.", "Our tests had no ²H. Where water or a CH₃, NH₃ or NH₄ group turns, a measured coupling is an average, and can be far smaller.", "The remaining notes are on the crystal's structure and ground state.", "In a crystal of molecules, the gap in r²SCAN+rVV10 was typically 35 to 45% narrower than by G₀W₀ in our tests."], "values": {"sites": {"Re": {"Vzz_1e21_V_per_m2": 9.18, "asymmetry": 0.46, "Vzz_axis": "at 34° to its shortest bond (to C)", "isotope": "187Re", "quadrupole_coupling_size_MHz": 430, "highest_NQR_line_MHz": 124}, "H1": {"Vzz_1e21_V_per_m2": 2.11, "asymmetry": 0.18, "isotope": "2H", "quadrupole_coupling_size_MHz": 0.146, "highest_NQR_line_MHz": 0.116}, "H2": {"Vzz_1e21_V_per_m2": 2.85, "asymmetry": 0.04, "isotope": "2H", "quadrupole_coupling_size_MHz": 0.197, "highest_NQR_line_MHz": 0.15}, "H3": {"Vzz_1e21_V_per_m2": 2.79, "asymmetry": 0.04, "isotope": "2H", "quadrupole_coupling_size_MHz": 0.193, "highest_NQR_line_MHz": 0.147}, "H4": {"Vzz_1e21_V_per_m2": 2.87, "asymmetry": 0.05, "isotope": "2H", "quadrupole_coupling_size_MHz": 0.198, "highest_NQR_line_MHz": 0.151}, "H5": {"Vzz_1e21_V_per_m2": 2.8, "asymmetry": 0.03, "isotope": "2H", "quadrupole_coupling_size_MHz": 0.193, "highest_NQR_line_MHz": 0.147}, "C1": {"Vzz_1e21_V_per_m2": -7.18, "asymmetry": 0.06}, "C2": {"Vzz_1e21_V_per_m2": 4.39, "asymmetry": 0.61}, "C3": {"Vzz_1e21_V_per_m2": 3.33, "asymmetry": 0.37}, "C4": {"Vzz_1e21_V_per_m2": -7.17, "asymmetry": 0.05}, "C5": {"Vzz_1e21_V_per_m2": -7.09, "asymmetry": 0.08}, "C6": {"Vzz_1e21_V_per_m2": 1.99, "asymmetry": 0.11}, "C7": {"Vzz_1e21_V_per_m2": 3.48, "asymmetry": 0.37}, "C8": {"Vzz_1e21_V_per_m2": 3.91, "asymmetry": 0.39}, "C9": {"Vzz_1e21_V_per_m2": 3.17, "asymmetry": 0.4}, "O1": {"Vzz_1e21_V_per_m2": 12.2, "asymmetry": 0.2, "isotope": "17O", "quadrupole_coupling_size_MHz": 7.56, "highest_NQR_line_MHz": 2.25}, "O2": {"Vzz_1e21_V_per_m2": -12.8, "asymmetry": 0.46, "isotope": "17O", "quadrupole_coupling_size_MHz": 7.9, "highest_NQR_line_MHz": 2.28}, "O3": {"Vzz_1e21_V_per_m2": -0.78, "asymmetry": 0.14, "isotope": "17O", "quadrupole_coupling_size_MHz": 0.485, "highest_NQR_line_MHz": 0.145}, "O4": {"Vzz_1e21_V_per_m2": -0.92, "asymmetry": 0.53, "isotope": "17O", "quadrupole_coupling_size_MHz": 0.572, "highest_NQR_line_MHz": 0.164}, "O5": {"Vzz_1e21_V_per_m2": -1.34, "asymmetry": 0.18, "isotope": "17O", "quadrupole_coupling_size_MHz": 0.832, "highest_NQR_line_MHz": 0.248}}}, "structure": {"cell": {"a": 6.764, "b": 7.819, "c": 9.328, "alpha": 80.36, "beta": 84.63, "gamma": 71.64}, "sites": [["Re", "2i", 0.1969, 0.4221, 0.2645], ["H", "2i", 0.0855, 0.0224, 0.8858], ["H", "2i", 0.0603, 0.1195, 0.4495], ["H", "2i", 0.3635, 0.213, 0.5536], ["H", "2i", 0.3505, 0.7635, 0.664], ["H", "2i", 0.4781, 0.8421, 0.9034], ["C", "2i", 0.0986, 0.4665, 0.7353], ["C", "2i", 0.1404, 0.0651, 0.1362], ["C", "2i", 0.1971, 0.1399, 0.3892], ["C", "2i", 0.2261, 0.5624, 0.0807], ["C", "2i", 0.2316, 0.6067, 0.3595], ["C", "2i", 0.2504, 0.1212, 0.2386], ["C", "2i", 0.3561, 0.1894, 0.4438], ["C", "2i", 0.4426, 0.1617, 0.2022], ["C", "2i", 0.491, 0.7978, 0.6718], ["O", "2i", 0.0157, 0.9924, 0.8055], ["O", "2i", 0.1969, 0.0696, 0.0063], ["O", "2i", 0.2526, 0.6415, 0.968], ["O", "2i", 0.278, 0.4045, 0.7342], ["O", "2i", 0.2633, 0.7103, 0.4225]], "relaxed_in": "r²SCAN+rVV10", "starting_structure": "a measured one from the Crystallography Open Database"}, "ground_state": {"method": "r²SCAN+rVV10", "program": "dft", "energy_above_hull_meV_per_atom": 240, "magnetic_order": "none"}, "notes_on_the_results": {"notes": ["By Löwdin's projections, Re's d orbitals hold 5.88 electrons, and dxy + dx²−y² − (dxz + dyz)/2 − dz² is +0.24, with z along the axis of Vzz. These counts move charge from anions to cations, so they compare only between sites with like neighbours, and to about 0.03 electron. A positive imbalance makes Vzz more positive, but uneven p orbitals, which aren't counted, often outweigh it.", "The remaining notes are on the crystal's structure and ground state.", "Its volume ends 6% smaller than in the measured structure from which it began. The calculation leaves out thermal and zero-point expansion."]}, "run_times": {"this_property": ["r²SCAN+rVV10 single point with electric field gradients (40 atoms, 90 k-points, 800 eV cutoff): 63 s on 16 vCPUs (AMD EPYC).", "r²SCAN+rVV10 single point (40 atoms, 90 k-points): 32 s on 16 vCPUs (AMD EPYC).", "Together these used 25 vCPU-minutes."]}}